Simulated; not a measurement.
{"title": "Dissociative adsorption, on bare Mo(110): SiHMe₃ dissociates at its bond to H", "sort": "dissociative adsorption", "process": "Steps of this sort occur in chemical vapour and atomic layer deposition. These molecules and this surface are one of many combinations that were calculated for comparison, and need not be a working process.", "equation": "SiHMe₃ → SiMe₃* + H*", "notation": "A star marks what is bound to the surface. Me is methyl.", "surface": "bare Mo(110)", "molecules": ["SiHMe₃, trimethylsilane"], "series": [{"series": "on several surfaces: SiHMe₃ dissociates at its bond to H", "what_changes": "the surface", "here": "bare Mo(110)"}, {"series": "on bare Mo(110): SiMe₃L dissociates at its bond to L", "what_changes": "the ligand L", "here": "H"}, {"series": "on bare Mo(110): a precursor of Si dissociates at its bond to H", "what_changes": "the rest of the precursor", "here": "SiHMe₃"}], "method": {"slab": "The slab was cut from the bulk crystal, with 4 atomic layers. The lowest 2 are held at the bulk's places. The cell has r²SCAN+rVV10's own lattice constants. For this record DFT relaxed all but the 32 held atoms of the slab's 64 (Mo₆₄), in a periodic cell of 10.89 by 10.89 Å at 109° (1.12 nm²) that is 27.5 Å high.", "dft": "Plane-wave PAW DFT in our DFT code, with a cutoff of 510 eV (around which the plane waves fade out), a 3×3 mesh of k-points centred on Γ, Gaussian smearing of 0.2 eV and a dipole correction. Each gas is one molecule in a box, at the same cutoff. Structures were converged on r²SCAN+rVV10's own forces, to 0.03 eV/Å unless a doubt says otherwise, by our optimiser, in which a learned potential only chooses the next point. Each energy is then a single point with a search for lower electronic states, magnetic ones included. The values in rev-vdW-DF2 and RPBE are such single points on r²SCAN+rVV10's structures, and not those methods' own minima or saddles. RPBE has no dispersion term, so can put a state that dispersion binds, as it does a large adsorbed molecule, far too high.", "search": "Paths were searched with the potential PET-MAD (PET-MAD-S 1.6, learned from r²SCAN without spin), with D3(BJ) added. From 3 choices of reacting atoms it relaxed 160 poses with the bonds half made, tried to climb from 32 of them to saddles, and drove the bonds from 20 other starts, and found 20 paths, repeats included. The choices were of these sorts: over one Mo atom; with the molecule's Si brought to a Mo atom bonded to ten Mo, and its H to a Mo atom bonded to ten Mo; with only the ligand brought to a Mo atom bonded to ten Mo. A second learned potential made 184 further searches for saddles and relaxed 200 poses of the adsorbed gas. One of the lowest paths was then tried in DFT. A lower path, or another reaction altogether, may exist. Any barrier between the gas and the path's start wasn't searched for in DFT.", "zero_point_terms": "They are harmonic, from the vibrations of 15 atoms at and around the reacting bonds, with all the others held. Each is for r²SCAN+rVV10's own states, and needn't suit a method whose value is between others."}, "known_errors": ["This sort of step missed our check against measurements. Against 10 barriers from the gas to the dissociation of H₂, CH₄ and NH₃ on elemental metals, derived from experiments, r²SCAN+rVV10 was off by 0.34 eV on average (55% of their mean size), and too low in 9. Of 24 differences over 0.3 eV between those cases, r²SCAN+rVV10 had the right sign in 24, and was off by 0.26 eV (35%) on average. Most of the references are for a rigid face, where ours relaxes. That of H₂ on Ru is on the way in from the gas, where ours is a later saddle. No precursor was checked.", "In 97 random steps of this kind, searched with one potential, a second search with twice the tries found a path more than 0.1 eV lower, or one with no barrier, in 16, where barriers averaged 0.9 eV. Three slower ones hadn't ended, and neither search can find a mechanism that wasn't among its routes.", "On our structures, mostly of non-metals, VASP's single points repeated 133 of r²SCAN+rVV10's barriers to 0.008 eV on average (1% of their mean size), and 159 reaction energies to 0.012 eV (1%). A finer k-mesh moved such values by under 0.01 eV on average (under 1%), and by 0.17 eV at most.", "Energies are electronic ones, extrapolated to no smearing, with no zero-point, thermal or entropy terms and no spin–orbit coupling. They hold for this slab and coverage, and the slab's size wasn't varied for this case."], "reacting_bonds": {"site_and_mechanism": "with only the ligand brought to a Mo atom bonded to ten Mo", "bonds_to_break": ["Si65–H66"], "pairs_that_the_search_drew_together": ["H66–Mo52"]}, "outcome": "No barrier was found along this path. DFT followed it downhill to the reacted state. It starts 0.30 eV below the reactants apart, with the gas's nearest atom 3.4 Å from one of the surface's.", "values": [{"quantity": "barrier from the path's start to its end", "definition": "No saddle was found, in r²SCAN+rVV10. The other methods didn't test that.", "eV": {"r²SCAN+rVV10": 0.0}}, {"quantity": "reaction energy", "definition": "The energy of the path's end less that of the reactants apart. It's negative where the step releases energy. The product is the minimum in which this path ends, and may not be the lowest.", "eV": {"r²SCAN+rVV10": -2.14, "rev-vdW-DF2": -1.86, "RPBE": -0.61}, "agreement": "The slab's 2 methods with dispersion agree on the sign, and span 0.28 eV, or 13% of r²SCAN+rVV10's value. RPBE, without dispersion, has the same sign as r²SCAN+rVV10.", "zero_point_term_to_add_eV": {"r²SCAN+rVV10": -0.06}}], "notes": ["A separate search over sites and conformers found no product of this equation alone that lies more than 0.05 eV below this path's."], "states": {"about": "All of these are r²SCAN+rVV10's, unless a key names another method. An atom's number is its place in the cell, and a bonded neighbour is any atom within about 1.3 times the sum of the covalent radii, which at a saddle can be a mere contact. Energies count from the surface before the step, with any arriving gas far away. Where a molecule has no bound empty level, its LUMO is a state of its box. A d band's centre is taken from 10 eV below the Fermi level to 5 eV above. The dipole is the whole cell's, and is positive where its positive end is on top.", "in_order": [{"state": "the surface before the step", "is": "a minimum", "bonded_neighbours_Å": {"Mo52": "10 Mo at 2.65 to 3.14"}, "bader_charges_e": {"Mo52": -0.07}, "work_function_eV": 4.74, "d_band_centres_from_the_fermi_level_eV": {"Mo52": -0.34}, "dipole_e_Å": 0.08}, {"state": "the arriving gas", "is": "a molecule of SiC₃H₁₀", "lengths_Å": {"Si65–H66": 1.49}, "bonded_neighbours_Å": {"Si65": "H66 1.49, C71 1.87, C75 1.87, C67 1.87", "H66": "Si65 1.49"}, "bader_charges_e": {"Si65": 2.9, "H66": -0.72}, "homo_lumo_gap_eV": {"r²SCAN+rVV10": 7.37}}, {"state": "the path's start", "is": "no minimum, but the point from which DFT's free relaxation began, as the potential's search placed it", "energy_eV": -0.3, "lengths_Å": {"Si65–H66": 1.5, "H66–Mo52": 3.41}}, {"state": "the path's end", "is": "a minimum", "energy_eV": -2.14, "lengths_Å": {"Si65–H66": 2.92, "H66–Mo52": 2.03}, "bonded_neighbours_Å": {"Mo52": "H66 2.03, Si65 2.62, 10 Mo at 2.69 to 3.16", "Si65": "C75 1.89, C71 1.92, C67 1.92, Mo52 2.62, Mo64 2.73, Mo49 2.82", "H66": "Mo56 1.90, Mo53 2.03, Mo52 2.03"}, "bader_charges_e": {"Mo52": 0.17, "Si65": 1.86, "H66": -0.49, "sum over the atoms from the gas": -0.82}, "work_function_eV": 4.04, "dipole_e_Å": 0.49, "other_bonds_since_the_reactants": "Mo49–Si65, Mo49–C71, Mo49–H72, Mo52–Si65, Mo53–H66, Mo56–H66, Mo64–Si65, Mo64–C67 and 1 more formed"}]}, "structures": {"about": "Positions in Å of the reacting groups and the atoms that hold them, with the vacuum along +z. The slab is periodic in its plane, so two bonded atoms may be printed a cell apart. The minima and saddles are r²SCAN+rVV10's.", "the path's start": "Mo49 3.63 5.14 12.59; Mo52 4.54 2.57 12.61; Mo53 6.36 5.14 12.59; Mo56 7.27 2.57 12.59; Mo64 1.81 2.57 12.59; Si65 4.70 3.22 17.31; H66 4.84 2.48 16.01; C67 2.89 3.26 17.79; H68 2.75 3.81 18.72; H69 2.49 2.26 17.93; H70 2.28 3.76 17.02; C71 5.35 4.96 17.08; H72 4.80 5.50 16.30; H73 6.41 4.96 16.79; H74 5.26 5.53 18.00; C75 5.68 2.34 18.64; H76 6.74 2.30 18.40; H77 5.57 2.86 19.59; H78 5.32 1.32 18.78", "the path's end": "Mo49 3.60 5.16 12.70; Mo52 4.52 2.57 12.63; Mo53 6.36 5.14 12.59; Mo56 7.27 2.55 12.59; Mo64 1.82 2.55 12.71; Si65 3.34 3.35 14.84; H66 6.01 3.47 13.68; C67 1.57 2.78 15.30; H68 1.08 3.58 15.86; H69 1.66 1.89 15.93; H70 0.78 2.48 14.56; C71 3.48 5.20 15.35; H72 3.43 6.06 14.63; H73 4.43 5.33 15.87; H74 2.65 5.41 16.03; C75 4.41 2.49 16.14; H76 5.46 2.78 16.05; H77 4.05 2.76 17.13; H78 4.35 1.40 16.03"}, "run_times": ["search for the step's paths with the learned potential PET-MAD and D3(BJ) (78 atoms): 871 s on 16 vCPUs (AMD EPYC).", "first guesses at the step's saddles with the learned potential PET-MAD and D3(BJ) (78 atoms): 315 s on 16 vCPUs (AMD EPYC).", "searches for saddles and their ends with a learned potential, and not DFT, 3 runs (78 atoms): 39 to 41 s each on one shared H100.", "turning groups about their bonds, with no energies: 2 s on 4 vCPUs (AMD EPYC).", "relaxations with a learned potential, and not DFT, 2 runs (78 atoms): 20 to 28 s each on one shared H100.", "checks of the proposed structures with the learned potential PET-MAD and D3(BJ), 2 runs (78 atoms): 12 to 81 s each on 8 vCPUs (AMD EPYC, Intel Xeon).", "r²SCAN+rVV10 relaxation in our DFT code, with the learned potential PET-MAD choosing the steps, 6 runs (64 to 78 atoms): 112 to 930 s each on 16 vCPUs (AMD EPYC).", "r²SCAN+rVV10 single point in our DFT code, with a search for lower electronic states, 8 runs (64 to 78 atoms): 511 to 1,004 s each on 16 vCPUs (AMD EPYC).", "r²SCAN+rVV10 relaxation of a molecule in our DFT code, with the learned potential PET-MAD choosing the steps (14 atoms): 23 s on 8 vCPUs (AMD EPYC).", "r²SCAN+rVV10 single point of a molecule in our DFT code, with a search for lower electronic states (14 atoms): 24 s on 8 vCPUs (AMD EPYC).", "r²SCAN+rVV10 search for saddles and their ends in our DFT code, with the learned potential PET-MAD choosing the steps (78 atoms): 1,431 s on 16 vCPUs (AMD EPYC).", "search for the lowest product with the learned potential PET-MAD and D3(BJ) (78 atoms): 183 s on 16 vCPUs (AMD EPYC).", "rev-vdW-DF2 single point of a molecule in our DFT code, with a search for lower electronic states (14 atoms): 39 s on 8 vCPUs (Intel Xeon).", "RPBE single point of a molecule in our DFT code, with a search for lower electronic states (14 atoms): 25 s on 8 vCPUs (Intel Xeon).", "rev-vdW-DF2 single point in our DFT code, with a search for lower electronic states, 2 runs (64 to 78 atoms): 363 to 5,601 s each on 16 vCPUs (AMD EPYC, Intel Xeon).", "RPBE single point in our DFT code, with a search for lower electronic states, 2 runs (64 to 78 atoms): 358 to 370 s each on 16 vCPUs (AMD EPYC).", "r²SCAN+rVV10 force constants by finite differences in our DFT code, 2 runs (64 to 78 atoms): 215 to 2,534 s each on 16 vCPUs (AMD EPYC).", "r²SCAN+rVV10 force constants by finite differences in our DFT code (14 atoms): 461 s on 8 vCPUs (Intel Xeon)."]}